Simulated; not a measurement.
{"series": "Ions by the loss of CO from MoClₙ(CO), in the gas", "what_changes": "the number of Cl ligands, n", "about": "These values are gathered from the members' own records, and the series may have further members that aren't given here. A pair of members is compared in the methods that have both. The methods disagree on it if two put it in opposite orders, each by more than any stated margin, and it's otherwise too close to tell if one is within that margin. Signs are counted likewise. A percentage is null where the mean size is within the margin. Agreement between methods doesn't show that they're right.", "quantities": [{"quantity": "the threshold at 0 K of dissociative ionisation, in eV", "methods_and_checks": ["A threshold is the least energy that an electron has to bring for the parts at rest, with no barrier or resonance calculated, and a negative one means that the step gives out energy. Single points in PySCF, in a triple-zeta basis with diffuse functions (quadruple zeta for CCSD(T)), on ωB97X-D3(BJ) structures, with a shared spin–orbit shift and, unless the value is vertical, zero-point energy. A member may never have been made. Each ion has the lowest form that any start reached. Other isomers weren't searched for, and may lie lower. The check that follows covers only the members that are marked as within it. On 16 measured thresholds of dissociative ionisation (of halomethanes, three hydrides and three carbonyls), ωB97M-V is off by a mean of 0.25 eV (2.1%), which passes the limit of 3% that was set beforehand, as do its trends."], "members": [{"member": "e⁻ + Mo(CO) → Mo⁺ + CO + 2 e⁻", "ωB97M-V": 7.19, "PBE0-D3(BJ)": 7.76, "r²SCAN-D4": 8.12, "B2GP-PLYP-D3(BJ)": 7.41, "CCSD(T)": 7.39}, {"member": "e⁻ + MoCl(CO) → MoCl⁺ + CO + 2 e⁻", "ωB97M-V": 9.33, "PBE0-D3(BJ)": 9.71, "r²SCAN-D4": 9.98, "B2GP-PLYP-D3(BJ)": 9.51, "CCSD(T)": 9.55}, {"member": "e⁻ + MoCl2(CO) → MoCl2⁺ + CO + 2 e⁻", "note": "The methods disagree on the spin of MoCl2(CO): the triplet is lower in B2GP-PLYP-D3(BJ), by up to 0.05 eV. The relaxed MoCl2(CO) is taken as the quintet in every method.", "ωB97M-V": 9.67, "PBE0-D3(BJ)": 9.85, "r²SCAN-D4": 9.83, "B2GP-PLYP-D3(BJ)": 9.64, "CCSD(T)": 9.59}], "agreement": {"margin": 0.05, "all methods": {"on_each_member's_sign": {"agree": 3, "disagree": 0}, "on_each_pair's_order": {"agree": 2, "disagree": 1}}, "PBE0-D3(BJ) against ωB97M-V": {"on_each_member's_sign": {"agree": 3, "disagree": 0}, "on_each_pair's_order": {"agree": 3, "disagree": 0}, "mean_difference": 0.377, "mean_absolute_difference_as_percent_of_the_mean_size": 4.3, "mean_absolute_difference_in_changes_between_members_as_percent_of_their_mean_size": 15.7}, "r²SCAN-D4 against ωB97M-V": {"on_each_member's_sign": {"agree": 3, "disagree": 0}, "on_each_pair's_order": {"agree": 2, "disagree": 1}, "mean_difference": 0.58, "mean_absolute_difference_as_percent_of_the_mean_size": 6.6, "mean_absolute_difference_in_changes_between_members_as_percent_of_their_mean_size": 31.0}, "B2GP-PLYP-D3(BJ) against ωB97M-V": {"on_each_member's_sign": {"agree": 3, "disagree": 0}, "on_each_pair's_order": {"agree": 3, "disagree": 0}, "mean_difference": 0.123, "mean_absolute_difference_as_percent_of_the_mean_size": 1.6, "mean_absolute_difference_in_changes_between_members_as_percent_of_their_mean_size": 10.1}, "CCSD(T) against ωB97M-V": {"on_each_member's_sign": {"agree": 3, "disagree": 0}, "on_each_pair's_order": {"agree": 2, "disagree": 0, "too_close_to_tell": 1}, "mean_difference": 0.113, "mean_absolute_difference_as_percent_of_the_mean_size": 1.9, "mean_absolute_difference_in_changes_between_members_as_percent_of_their_mean_size": 12.1}}}, {"quantity": "the threshold at 0 K of dissociative attachment, with the electron on what remains, in eV", "methods_and_checks": ["A threshold is the least energy that an electron has to bring for the parts at rest, with no barrier or resonance calculated, and a negative one means that the step gives out energy. Single points in PySCF, in a triple-zeta basis with diffuse functions (quadruple zeta for CCSD(T)), on ωB97X-D3(BJ) structures, with a shared spin–orbit shift and, unless the value is vertical, zero-point energy. A member may never have been made. Each ion has the lowest form that any start reached. Other isomers weren't searched for, and may lie lower. Thresholds of attachment aren't checked against measurements."], "members": [{"member": "e⁻ + Mo(CO) → Mo⁻ + CO", "ωB97M-V": -0.34, "PBE0-D3(BJ)": 0.22, "r²SCAN-D4": 0.32, "B2GP-PLYP-D3(BJ)": -0.13, "CCSD(T)": -0.4}, {"member": "e⁻ + MoCl(CO) → MoCl⁻ + CO", "note": "The quintet of MoCl⁻ lies too close to its septet to be sure of its spin.", "ωB97M-V": 0.21, "PBE0-D3(BJ)": 0.44, "r²SCAN-D4": 0.5, "B2GP-PLYP-D3(BJ)": 0.4, "CCSD(T)": 0.18}, {"member": "e⁻ + MoCl2(CO) → MoCl2⁻ + CO", "note": "The methods disagree on the spin of MoCl2(CO): the triplet is lower in B2GP-PLYP-D3(BJ), by up to 0.05 eV. The relaxed MoCl2(CO) is taken as the quintet in every method.", "ωB97M-V": -1.38, "PBE0-D3(BJ)": -1.17, "r²SCAN-D4": -1.03, "B2GP-PLYP-D3(BJ)": -1.28, "CCSD(T)": -1.48}], "agreement": {"margin": 0.05, "all methods": {"on_each_member's_sign": {"agree": 2, "disagree": 1}, "on_each_pair's_order": {"agree": 3, "disagree": 0}}, "PBE0-D3(BJ) against ωB97M-V": {"on_each_member's_sign": {"agree": 2, "disagree": 1}, "on_each_pair's_order": {"agree": 3, "disagree": 0}, "mean_difference": 0.333, "mean_absolute_difference_as_percent_of_the_mean_size": 51.8, "mean_absolute_difference_in_changes_between_members_as_percent_of_their_mean_size": 22.0}, "r²SCAN-D4 against ωB97M-V": {"on_each_member's_sign": {"agree": 2, "disagree": 1}, "on_each_pair's_order": {"agree": 3, "disagree": 0}, "mean_difference": 0.433, "mean_absolute_difference_as_percent_of_the_mean_size": 67.4, "mean_absolute_difference_in_changes_between_members_as_percent_of_their_mean_size": 23.3}, "B2GP-PLYP-D3(BJ) against ωB97M-V": {"on_each_member's_sign": {"agree": 3, "disagree": 0}, "on_each_pair's_order": {"agree": 3, "disagree": 0}, "mean_difference": 0.167, "mean_absolute_difference_as_percent_of_the_mean_size": 25.9, "mean_absolute_difference_in_changes_between_members_as_percent_of_their_mean_size": 6.9}, "CCSD(T) against ωB97M-V": {"on_each_member's_sign": {"agree": 3, "disagree": 0}, "on_each_pair's_order": {"agree": 3, "disagree": 0}, "mean_difference": -0.0633, "mean_absolute_difference_as_percent_of_the_mean_size": 9.8, "mean_absolute_difference_in_changes_between_members_as_percent_of_their_mean_size": 4.4}}}]}